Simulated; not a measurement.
{"formula": "YMnGaO5", "space_group": "Pbam", "property": "phonon spectrum", "method": {"name": "harmonic phonons by finite displacements in r²SCAN+U", "program": "The DFT code for the forces and phonopy 4.13 for the interpolation, with our own scripts for the force constants and sums", "known_error": "In our tests of r²SCAN on magnetic insulators, mostly with a U, the highest optical frequency at Γ, without any longitudinal shift, was typically 1% from the measured one and at worst 35% (17 crystals), and the entropy, which lacks the spins' part, up to 22% too low (4)."}, "notes": ["The force constants are from frozen waves at 8 distinct wavevectors, on a superlattice that is at least 11 Å across.", "The LO–TO splitting is from Born charges and ε∞ found by perturbation theory with PBEsol+U, on the crystal as relaxed in PBEsol+U, with a U of 3.9 eV on Mn, so the longitudinal modes and the highest frequency are less sure than the rest.", "The sums over the modes are given whether or not the crystal survives to each temperature, and leave out anharmonicity, thermal expansion and the spins' part.", "An instability between the calculated wavevectors could be missed, as could a weak one to a uniform strain.", "The Debye temperature is that of a Debye spectrum with the same mean frequency, and can lie far from the usual one, which rests on the sound waves.", "The dispersion's lines are in the reciprocal axes of the conventional cell, and run from Γ up to the wave that doubles the primitive cell. A point with * is interpolated, which is least sure for the lowest branches, and can make a real mode imaginary. At ζ = 0 the longitudinal modes have their shift for that direction. Only the lowest and the highest modes are listed, and … stands for the rest.", "Wavevectors q are in the reciprocal axes of the conventional cell.", "The remaining notes are on the crystal's structure and ground state.", "In our tests on oxides, the gap in r²SCAN with a U missed measured ones by 0.5 eV on average, and was about as often too wide as too narrow.", "r²SCAN+U can choose the wrong magnetic order, or give one to a crystal that really has none."], "caution": "The crystal's structure or ground state is in some doubt; see the notes after the results.", "values": {"has_imaginary_modes": false, "highest_frequency_cm-1": 781, "optical_frequencies_at_gamma_cm-1": [112, 125, 129, 142, 143, 145, 148, 164, 165, 175, 180, 187, 187, 190, 191, 204, 212, 212, 215, 219, 223, 225, 235, 236, 237, 260, 265, 274, 278, 285, 292, 300, 302, 311, 315, 316, 320, 335, 343, 348, 352, 360, 370, 374, 375, 383, 386, 401, 408, 411, 418, 441, 443, 446, 446, 451, 458, 465, 467, 482, 482, 484, 487, 495, 496, 505, 513, 526, 526, 541, 543, 549, 554, 560, 574, 578, 579, 586, 608, 623, 628, 632, 642, 644, 647, 648, 650, 660, 694, 741, 754, 775, 778], "frequencies_at_zone_boundary_cm-1": {"q = (0, 1/2, 0)": [73, 73, 75, 75, 132, 132, 143, 143, 152, 152, 161, 161, 170, 170, 178, 178, 196, 196, 214, 214, 223, 223, 224, 224, 237, 237, 244, 244, 253, 253, 266, 266, 274, 274, 283, 283, 308, 308, 329, 329, 344, 344, 364, 364, 367, 367, 373, 373, 379, 379, 418, 418, 427, 427, 446, 446, 448, 448, 457, 457, 484, 484, 485, 485, 491, 491, 495, 495, 523, 523, 536, 536, 546, 546, 563, 563, 571, 571, 583, 583, 602, 602, 603, 603, 637, 637, 649, 649, 664, 664, 708, 708, 749, 749, 778, 778], "q = (1/2, 0, 0)": [85, 85, 88, 88, 132, 132, 146, 146, 149, 149, 158, 158, 168, 168, 189, 189, 197, 197, 203, 203, 212, 212, 219, 219, 224, 224, 231, 231, 255, 255, 280, 280, 298, 298, 300, 300, 306, 306, 324, 324, 351, 351, 354, 354, 361, 361, 379, 379, 392, 392, 411, 411, 426, 426, 439, 439, 447, 447, 456, 456, 480, 480, 480, 480, 492, 492, 496, 496, 505, 505, 531, 531, 534, 534, 558, 558, 566, 566, 590, 590, 597, 597, 621, 621, 633, 633, 653, 653, 657, 657, 689, 689, 760, 760, 781, 781], "q = (0, 0, 1/2)": [98, 110, 124, 124, 136, 140, 143, 147, 152, 157, 160, 168, 169, 177, 190, 192, 198, 202, 206, 207, 207, 214, 220, 223, 229, 229, 231, 265, 266, 277, 281, 284, 289, 290, 298, 303, 304, 322, 329, 330, 330, 334, 342, 345, 362, 377, 381, 383, 396, 402, 414, 415, 417, 426, 428, 432, 447, 463, 466, 472, 476, 478, 483, 486, 490, 493, 508, 513, 521, 529, 531, 534, 539, 540, 566, 569, 578, 579, 584, 591, 594, 600, 627, 633, 636, 638, 642, 649, 666, 684, 695, 716, 723, 730, 766, 770], "q = (1/2, 1/2, 0)": [100, 100, 104, 104, 114, 114, 114, 114, 166, 166, 172, 172, 174, 174, 195, 195, 201, 201, 212, 212, 215, 215, 217, 217, 235, 235, 235, 235, 244, 244, 252, 252, 273, 273, 299, 299, 309, 309, 332, 332, 342, 342, 343, 343, 368, 368, 379, 379, 406, 406, 412, 412, 427, 427, 447, 447, 452, 452, 454, 454, 483, 483, 490, 490, 494, 494, 496, 496, 527, 527, 534, 534, 534, 534, 570, 570, 587, 587, 587, 587, 594, 594, 604, 604, 622, 622, 638, 638, 665, 665, 682, 682, 767, 767, 777, 777], "q = (1/2, 0, 1/2)": [112, 112, 122, 122, 128, 128, 141, 141, 144, 144, 152, 152, 182, 182, 191, 191, 210, 210, 215, 215, 216, 216, 222, 222, 225, 225, 244, 244, 271, 271, 283, 283, 291, 291, 298, 298, 298, 298, 335, 335, 335, 335, 351, 351, 372, 372, 382, 382, 397, 397, 409, 409, 419, 419, 433, 433, 460, 460, 468, 468, 477, 477, 488, 488, 488, 488, 502, 502, 510, 510, 534, 534, 564, 564, 571, 571, 578, 578, 579, 579, 597, 597, 620, 620, 629, 629, 648, 648, 684, 684, 697, 697, 731, 731, 763, 763], "q = (1/2, 1/2, 1/2)": [123, 123, 125, 125, 136, 136, 138, 138, 157, 157, 162, 162, 166, 166, 170, 170, 206, 206, 211, 211, 217, 217, 230, 230, 238, 238, 252, 252, 262, 262, 263, 263, 294, 294, 299, 299, 304, 304, 332, 332, 341, 341, 357, 357, 358, 358, 393, 393, 396, 396, 407, 407, 434, 434, 454, 454, 456, 456, 474, 474, 481, 481, 483, 483, 492, 492, 518, 518, 521, 521, 522, 522, 534, 534, 582, 582, 587, 587, 597, 597, 601, 601, 615, 615, 625, 625, 631, 631, 680, 680, 697, 697, 737, 737, 761, 761], "q = (0, 1/2, 1/2)": [124, 124, 131, 131, 140, 140, 148, 148, 157, 157, 160, 160, 168, 168, 175, 175, 200, 200, 206, 206, 212, 212, 221, 221, 236, 236, 258, 258, 266, 266, 272, 272, 285, 285, 303, 303, 309, 309, 332, 332, 335, 335, 349, 349, 370, 370, 378, 378, 397, 397, 421, 421, 427, 427, 447, 447, 464, 464, 476, 476, 482, 482, 491, 491, 498, 498, 503, 503, 519, 519, 529, 529, 544, 544, 573, 573, 583, 583, 587, 587, 596, 596, 600, 600, 635, 635, 649, 649, 684, 684, 705, 705, 721, 721, 770, 770]}, "dispersion_cm-1": {"(ζ, 0, 0)": {"ζ = 0": [0, 0, 0, 112, 126, 129, 142, 143, 145, 148, 165, 170, 175, 180, 187, 187, 191, 199, "…", 694, 741, 775, 775, 778], "ζ = 1/4*": [46, 47, 75, 114, 122, 124, 135, 144, 145, 155, 163, 168, 170, 181, 185, "…", 691, 748, 768, 779, 780], "ζ = 1/2": [85, 85, 88, 88, 132, 132, 146, 146, 149, 149, 158, 158, 168, 168, 189, 189, 197, 197, 203, 203, 212, 212, 219, 219, 224, 224, 231, 231, 255, 255, "…", 653, 653, 657, 657, 689, 689, 760, 760, 781, 781]}, "(0, ζ, 0)": {"ζ = 0": [0, 0, 0, 112, 125, 129, 142, 143, 145, 148, 164, 165, 176, 180, 187, 187, 190, 192, "…", 709, 743, 754, 775, 778], "ζ = 1/4*": [37, 40, 80, 102, 107, 126, 141, 143, 147, 153, 162, 163, 173, 180, 184, "…", 711, 744, 753, 776, 778], "ζ = 1/2": [73, 73, 75, 75, 132, 132, 143, 143, 152, 152, 161, 161, 170, 170, 178, 178, 196, 196, 214, 214, 223, 223, 224, 224, 237, 237, 244, 244, 253, 253, "…", 649, 649, 664, 664, 708, 708, 749, 749, 778, 778]}, "(0, 0, ζ)": {"ζ = 0": [0, 0, 0, 112, 125, 129, 142, 143, 145, 148, 164, 169, 175, 180, 187, 187, 190, 191, "…", 694, 741, 754, 775, 778], "ζ = 1/4*": [56, 60, 117, 119, 128, 133, 145, 145, 149, 163, 165, 169, 180, 184, 185, "…", 704, 732, 742, 772, 773], "ζ = 1/2": [98, 110, 124, 125, 136, 140, 143, 147, 152, 157, 160, 168, 169, 177, 190, "…", 716, 723, 730, 766, 770]}}, "density_of_states": {"bin_width_cm-1": 40, "percent_of_modes": [0, 1, 3, 7, 8, 9, 6, 6, 6, 6, 6, 7, 7, 6, 7, 5, 3, 3, 2, 2]}, "mean_frequency_cm-1": 394, "mean_frequency_by_element_cm-1": {"Y": 190, "Mn": 359, "Ga": 247, "O": 471}, "debye_temperature_of_the_mean_frequency_K": 756, "widest_gap_cm-1": 0, "zero_point_energy_meV_per_atom": 73.3, "vibrational_free_energy_meV_per_atom": {"50 K": 73, "100 K": 72, "200 K": 66, "298 K": 53, "600 K": -22, "1000 K": -177}, "vibrational_entropy_J_per_K_mol_atoms": {"50 K": 0.5, "100 K": 2.9, "200 K": 9.7, "298 K": 16.1, "600 K": 30.7, "1000 K": 42.8}, "isochoric_heat_capacity_J_per_K_mol_atoms": {"50 K": 1.6, "100 K": 6.0, "200 K": 13.8, "298 K": 18.3, "600 K": 22.9, "1000 K": 24.2}, "isochoric_specific_heat_at_298_K_J_per_g_K": 0.498, "mean_on_site_force_constant_N_per_m": {"Y": 219, "Mn": 499, "Ga": 306, "O": 234}, "rms_displacement_along_one_axis_at_298_K_Å": {"Y": 0.06, "Mn": 0.053, "Ga": 0.058, "O": 0.07}, "rms_displacement_along_one_axis_at_0_K_Å": {"Y": 0.034, "Mn": 0.033, "Ga": 0.035, "O": 0.052}, "rms_displacement_by_axis_at_298_K_Å": {"Y": {"a": 0.062, "b": 0.056, "c": 0.062}, "Mn": {"a": 0.057, "b": 0.052, "c": 0.049}, "Ga": {"a": 0.059, "b": 0.058, "c": 0.056}, "O": {"a": 0.075, "b": 0.071, "c": 0.064}}}, "structure": {"cell": {"a": 7.269, "b": 8.466, "c": 5.672}, "sites": [["Y", "4g", 0.1339, 0.3311, 0], ["Mn", "4e", 0, 0, 0.2516], ["Ga", "4h", 0.1081, 0.646, 0.5], ["O", "4f", 0, 0.5, 0.2719], ["O", "4g", 0.1604, 0.057, 0], ["O", "4h", 0.1508, 0.0697, 0.5], ["O", "8i", 0.106, 0.7948, 0.2438]], "relaxed_in": "r²SCAN+U (U = 1.7 eV on Mn)", "starting_structure": "a calculated one from the Materials Project"}, "ground_state": {"method": "r²SCAN+U", "program": "dft", "energy_above_hull_meV_per_atom": 0, "magnetic_order": "ferromagnetic", "kind_of_order_is_decided_in_this_method": false}, "notes_on_the_results": {"notes": ["The optical frequencies at Γ are without the shift of the longitudinal modes, which takes none above the highest.", "The zone's boundary is listed only where a wave doubles the cell. The softest mode there has 31% of its kinetic energy on Y, 26% on O, 23% on Ga and 19% on Mn, and moves the atoms mostly along c.", "The spectrum has no gap wider than 6 cm⁻¹.", "The forces are those of its calculated ferromagnetic order at 0 K.", "The remaining notes are on the crystal's structure and ground state.", "The magnetic order is undecided, since the lowest states are too close to rank with confidence.", "The gap depends on the order: in r²SCAN+U and on the same k-points, another state, with opposed spins and no net moment, has a gap that is 0.26 eV wider."]}, "run_times": {"this_property": ["r²SCAN+U single point, 123 runs (spin-polarised): from 29 s (32 atoms, 96 k-points) to 3.0 min (64 atoms, 48 k-points) on 16 vCPUs (AMD EPYC), summing to 3.4 h.", "PBEsol+U single point (32 atoms, 24 k-points, spin-polarised): 24 s on 4 vCPUs (AMD EPYC).", "PBEsol+U single point (32 atoms, 120 k-points, spin-polarised): 19 s on 16 vCPUs (AMD EPYC).", "PBEsol+U relaxation (32 atoms, 24 k-points, spin-polarised, 6 steps): 18 s on 16 vCPUs (AMD EPYC).", "PBEsol+U single point with band energies, 2 runs (32 atoms, 120 k-points, spin-polarised): 26 s (bands at 22 k-points) and 35 s (bands at 53 k-points) on 16 vCPUs (AMD EPYC).", "PBEsol+U DFPT permittivity and Born charges with their ground state (32 atoms, 48 k-points, further k-points of its own for the field's response, spin-polarised): 2.4 min on 16 vCPUs (AMD EPYC).", "phonopy, phonon spectrum and thermal properties from given force constants (32 atoms): 6 s on 4 vCPUs (AMD EPYC).", "phonopy, phonon density of states from given force constants (32 atoms): 3 s on 4 vCPUs (AMD EPYC).", "phonopy, phonon dispersion from given force constants (32 atoms): 2 s on 4 vCPUs (AMD EPYC).", "Together these used 55 vCPU-hours."]}}